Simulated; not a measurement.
{"series": "Mn in place of Al at the grain boundaries of Al3Sc (L12)", "what_changes": "the boundary", "about": "These values are gathered from the members' own records, and the series may have further members that aren't given here. A pair of members is compared in the methods that have both. The methods disagree on it if two put it in opposite orders, each by more than any stated margin, and it's otherwise too close to tell if one is within that margin. Signs are counted likewise. A percentage is null where the mean size is within the margin. Agreement between methods doesn't show that they're right.", "quantities": [{"quantity": "segregation energy, in eV: the guest's lowest form at the boundary less its lowest in the bulk, so negative where it's bound", "methods_and_checks": ["r²SCAN relaxations, from a learned potential's search, with the other methods as single points on those structures, scaled to their own lattices. They're at 0 K, with one guest in a small periodic cell. A guest is kept to its named sort of site, in the bulk too, though it may prefer another. In our tests on 6 cases in conducting compounds, twice the area moved the lowest segregation energy by 0.03 eV on average (3% of the mean size, and at most 0.05 eV), and the change in the work of separation by 0.02 eV on average (2% of the mean size, and at most 0.03 eV). Harder searches on other potentials found a form over 0.05 eV lower, in the bulk or at the boundary, in 1 of 20 random cases, and on the faces in 1 of 20. The wider cells were of NiAl, RuAl and TiN, the searches were in those, ZrN and TaN, and neither had a silicide or an antisite. Too few measurements could be compared to pass or fail our segregation energies in conducting compounds. Against the only one, a loosely measured free energy in NiAl, r²SCAN bound the guest too strongly, by 438% of the measured size."], "members": [{"member": "Σ11 (113)[1-10] symmetric tilt boundary", "r²SCAN": -0.08, "PBEsol": 0.06, "RPBE": 0.04}, {"member": "Σ5 (210)[001] symmetric tilt boundary", "r²SCAN": -0.58, "PBEsol": -0.69, "RPBE": -0.59}, {"member": "Σ3 (112)[1-10] symmetric tilt boundary", "r²SCAN": -0.14}, {"member": "Σ5 (310)[001] symmetric tilt boundary", "r²SCAN": -1.12, "PBEsol": -1.32, "RPBE": -1.1}], "agreement": {"margin": 0.05, "PBEsol against r²SCAN": {"on_each_member's_sign": {"agree": 2, "disagree": 1}, "on_each_pair's_order": {"agree": 3, "disagree": 0}, "mean_difference": -0.0567, "mean_absolute_difference_as_percent_of_the_mean_size": 25.3, "mean_absolute_difference_in_changes_between_members_as_percent_of_their_mean_size": 32.7}, "RPBE against r²SCAN": {"on_each_member's_sign": {"agree": 2, "disagree": 0, "too_close_to_tell": 1}, "on_each_pair's_order": {"agree": 3, "disagree": 0}, "mean_difference": 0.0433, "mean_absolute_difference_as_percent_of_the_mean_size": 8.4, "mean_absolute_difference_in_changes_between_members_as_percent_of_their_mean_size": 12.5}}}, {"quantity": "change in the ideal work of separation, in eV for each guest, when the boundary is parted into two free faces, with the guest in its lowest form on or just under either face", "methods_and_checks": ["r²SCAN relaxations, from a learned potential's search, with the other methods as single points on those structures, scaled to their own lattices. They're at 0 K, with one guest in a small periodic cell. A guest is kept to its named sort of site, in the bulk too, though it may prefer another. In our tests on 6 cases in conducting compounds, twice the area moved the lowest segregation energy by 0.03 eV on average (3% of the mean size, and at most 0.05 eV), and the change in the work of separation by 0.02 eV on average (2% of the mean size, and at most 0.03 eV). Harder searches on other potentials found a form over 0.05 eV lower, in the bulk or at the boundary, in 1 of 20 random cases, and on the faces in 1 of 20. The wider cells were of NiAl, RuAl and TiN, the searches were in those, ZrN and TaN, and neither had a silicide or an antisite. Too few measurements could be compared to pass or fail our changes to cohesion in conducting compounds. r²SCAN had the right sign for 0 of 2 guests that mechanical tests find to strengthen NiAl's boundaries, or for 2 of 2 with the guest left where the cut finds it. No other compound was checked."], "members": [{"member": "Σ11 (113)[1-10] symmetric tilt boundary", "r²SCAN": 0.1}, {"member": "Σ5 (210)[001] symmetric tilt boundary", "r²SCAN": 0.55, "PBEsol": 0.63, "RPBE": 0.6}, {"member": "Σ3 (112)[1-10] symmetric tilt boundary", "r²SCAN": -0.52}, {"member": "Σ5 (310)[001] symmetric tilt boundary", "r²SCAN": 0.73, "PBEsol": 0.82, "RPBE": 0.74}]}]}